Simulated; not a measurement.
{"material": "Pm-3m SrHg(111) on P6₃/mmc Ti₂AlC(0001)", "family": "joints between two conductors", "design": {"substrate": "Ti2AlC", "film": "SrHg", "fit": 1}, "method": "One abrupt interface between two stoichiometric slabs in vacuum, at 0 K, with the film strained to the substrate. Indices are on the axes of each space group's standard setting. Each crystal was relaxed beforehand in r²SCAN+rVV10 in VASP. The learned potential PET-MAD ranked its faces and endings, and with D3 chose the arrangement, and but for magnetic metals and some other magnets set the film's thinning and inner displacements and each slab's far face, which DFT holds as they are. r²SCAN+rVV10 in our DFT code (PAW, 480 eV, dipole correction) relaxed up to 6 Å on each side of the interface, and the same atoms of each slab alone, for up to three pairs of endings. The values are those of the pair with the highest work of separation less the cost of its two cuts, which is the potential's less what the bare slabs gain in DFT.", "check_against_measurements": {"summary": "The works were compared with published values for 30 pairs. The 6 pairs of solid elements, whose values rest on estimated surface energies, were 0.27 J/m² off (root mean square), but the 24 of a metal on a carbide, nitride or boride, mostly measured as liquid drops and then raised by 28% (the median by which the solid metals' calculated surface energies exceed their liquids' measured surface tensions), were 1.3 J/m² too high on average, and their differences hardly beat predicting none (1.15 against 1.26 J/m²). The work functions of 41 faces, nearly all of elements, were 0.31 eV off, and 0.11 eV too low on average. Works between other compounds, and the distance, are unchecked. About a fifth of the library was added after this comparison: most of its magnets, ordered alloys and semimetals, every crystal of over 24 atoms, and those with Pr, Nd or a noble gas.", "properties": {"work of separation": {"bar": "missed, with an error in a change of 1.18 J/m², against a bar of 0.45 and 1.44 for predicting no change", "least_change_taken_as_resolved": "1.45 J/m²"}, "contact potential": {"bar": "missed, with an error in a change of 0.41 eV, against a bar of 0.30 and 0.82 for predicting no change", "least_change_taken_as_resolved": "0.45 eV"}}}, "warnings": ["Nothing tests how far the two crystals would react in time, or whether this interface could be grown. Other faces, endings or oxygen contents can give very different values."], "caution": "Some of these results are doubtful; see the notes after them.", "substrate": {"formula": "Ti2AlC", "space_group": "P6_3/mmc", "lattice_lengths_A": [3.052, 3.052, 13.682], "face": "(0001)", "cells_in_the_ending": 1, "outer_planes_before_relaxing": "Ti, C at 1.1 Å, Ti at 2.3 Å", "on_the_relaxed_bare_face": "each element's outermost atom lies at a depth of 0.0 Å for Ti, 1.1 Å for C and 4.6 Å for Al", "bare_work_function_eV": 4.82}, "film": {"formula": "SrHg", "space_group": "Pm-3m", "lattice_lengths_A": [3.949, 3.949, 3.949], "face": "(111)", "cells_in_the_ending": 1, "outer_planes_before_relaxing": "Hg, Sr at 1.1 Å, Hg at 2.3 Å", "on_the_relaxed_bare_face": "each element's outermost atom lies at a depth of 0.0 Å for Hg and 0.6 Å for Sr", "note": "The lattice lengths are the unstrained crystal's, and the bare levels the strained film's.", "bare_work_function_eV": 3.09}, "fit": "4 cells of SrHg(111) on 13 of Ti₂AlC(0001), with [1-10] along [7-5-20], in 104.9 Å² and 152 atoms; the film is strained by −1.5% and −1.5% in the plane and +1.1% along its normal", "values": {"work_of_separation_J_per_m2": 2.32, "shortest_distance_across_A": 2.74, "contact_potential_eV": -1.73}, "standard_errors": {}, "definitions": {"work_of_separation_J_per_m2": "The energy to part the interface into two relaxed slabs, with the film still strained.", "shortest_distance_across_A": "The shortest distance between an atom of the substrate and one of the film.", "contact_potential_eV": "The film's work function less the substrate's, on the bare faces that join."}, "search": ["the learned potential PET-MAD, with D3's dispersion, relaxed 64 placings of 4 pairs of endings, and has a work of separation of 2.39 J/m² for this one", "Ti₂AlC ends, before relaxing and in one cell of its face, in Ti, C at 1.1 Å, Ti at 2.3 Å", "SrHg ends, before relaxing and in one cell of its face, in Hg, Sr at 1.1 Å, Hg at 2.3 Å"], "other_endings": ["in the same DFT with SrHg ending in Sr, Hg at 1.1 Å, Sr at 2.3 Å, which ranks 0.49 J/m² behind: contact potential −2.31 eV and work of separation 1.85 J/m², with a bare work function of 2.51 eV for SrHg and Hg–Ti nearest across (its joined cell's furthest atom, of Hg, moved 1.48 Å; less sure, for a rearranged joined cell)", "in the same DFT with Ti₂AlC ending in Al, Ti at 2.3 Å, which ranks 0.84 J/m² behind: contact potential −1.19 eV and work of separation 1.51 J/m², with a bare work function of 4.28 eV for Ti₂AlC and Hg–Al nearest across (its joined cell's furthest atom, of Hg, moved 0.68 Å)"], "bonding": "shortest distance across 2.74 Å (Hg–Ti, the film's atom first); contacts within 1.17 times their covalent radii and 0.7 Å of both atoms' shortest: Hg–Ti 14.3 per nm² at 2.74–3.24 Å, Sr–Ti 3.8 per nm² at 3.42–3.60 Å", "structure": {"cell_A": [[-3.052, 10.572, 0.0], [-7.63, -7.929, 0.0], [0.0, 0.0, 40.32]], "symbols": "Al Ti C Ti Al Ti C Ti Al Ti C Ti Al Ti C Ti Al Ti C Ti Al Ti C Ti Al Ti C Ti Al Ti C Ti Al Ti C Ti Al Ti C Ti Al Ti C Ti Al Ti C Ti Al Ti C Ti Al Ti C Ti Al Ti C Ti Al Ti C Ti Al Ti C Ti Al Ti C Ti Al Ti C Ti Al Ti C Ti Al Ti C Ti Al Ti C Ti Al Ti C Ti Al Ti C Ti Al Ti C Ti Al Ti C Ti Sr Hg Sr Hg Sr Hg Sr Hg Sr Hg Sr Hg Sr Hg Sr Hg Sr Hg Sr Hg Sr Hg Sr Hg Sr Hg Sr Hg Sr Hg Sr Hg Sr Hg Sr Hg Sr Hg Sr Hg Sr Hg Sr Hg Sr Hg Sr Hg", "substrate_atoms": 104, "positions_from_the_learned_potential_A": [[-6.1, -3.53, 7.11], [-4.58, -4.41, 9.34], [-6.1, -5.29, 10.5], [-6.1, -3.52, 11.65], [-4.58, -4.41, 13.9], [-6.1, -3.53, 16.15], [-6.09, -5.29, 17.28], [-4.59, -4.4, 18.43], [-7.62, -0.88, 7.11], [-6.1, -1.76, 9.34], [-7.63, -2.64, 10.5], [-7.63, -0.88, 11.65], [-6.1, -1.76, 13.9], [-7.63, -0.89, 16.16], [-7.62, -2.65, 17.29], [-6.08, -1.75, 18.46], [-9.15, 1.76, 7.11], [-7.63, 0.88, 9.34], [-9.15, -0.0, 10.5], [-9.15, 1.76, 11.65], [-7.63, 0.88, 13.9], [-9.16, 1.75, 16.15], [-9.16, -0.0, 17.3], [-7.62, 0.87, 18.44], [-4.57, -0.88, 7.11], [-3.05, -1.76, 9.34], [-4.58, -2.64, 10.5], [-4.58, -0.88, 11.65], [-3.05, -1.76, 13.9], [-4.58, -0.89, 16.14], [-4.58, -2.64, 17.29], [-3.06, -1.76, 18.41], [-6.1, 1.76, 7.11], [-4.58, 0.88, 9.34], [-6.1, -0.0, 10.5], [-6.1, 1.76, 11.65], [-4.58, 0.88, 13.9], [-6.1, 1.76, 16.15], [-6.1, -0.0, 17.28], [-4.58, 0.88, 18.41], [-7.62, 4.4, 7.11], [-6.1, 3.52, 9.34], [-7.63, 2.64, 10.5], [-7.63, 4.4, 11.65], [-6.1, 3.52, 13.9], [-7.63, 4.4, 16.14], [-7.64, 2.63, 17.3], [-6.11, 3.52, 18.43], [-3.05, 1.76, 7.11], [-1.52, 0.88, 9.34], [-3.05, -0.0, 10.5], [-3.05, 1.76, 11.65], [-1.53, 0.88, 13.9], [-3.05, 1.77, 16.15], [-3.05, -0.0, 17.25], [-1.53, 0.87, 18.39], [-4.57, 4.4, 7.11], [-3.05, 3.52, 9.34], [-4.58, 2.64, 10.5], [-4.58, 4.4, 11.65], [-3.05, 3.52, 13.9], [-4.57, 4.41, 16.17], [-4.57, 2.65, 17.31], [-3.05, 3.51, 18.51], [-6.1, 7.05, 7.11], [-4.58, 6.17, 9.34], [-6.1, 5.29, 10.5], [-6.1, 7.05, 11.65], [-4.58, 6.17, 13.9], [-6.11, 7.04, 16.15], [-6.1, 5.28, 17.3], [-4.58, 6.2, 18.43], [-7.62, -6.17, 7.11], [-9.15, 3.52, 9.34], [-10.68, 2.64, 10.5], [-7.63, -6.17, 11.65], [-9.16, 3.52, 13.9], [-7.63, -6.17, 16.14], [-3.05, 10.55, 17.28], [-9.17, 3.52, 18.42], [-1.52, 4.4, 7.11], [-7.63, -4.41, 9.34], [-1.52, 2.64, 10.5], [-1.52, 4.4, 11.65], [-7.63, -4.41, 13.9], [-1.53, 4.4, 16.17], [-1.54, 2.64, 17.3], [-7.62, -4.43, 18.42], [-3.05, 7.05, 7.11], [-9.15, -1.76, 9.34], [-3.05, 5.29, 10.5], [-3.05, 7.05, 11.65], [-9.16, -1.76, 13.9], [-3.05, 7.03, 16.16], [-3.05, 5.27, 17.33], [-9.14, -1.77, 18.43], [-1.52, -0.88, 7.11], [-3.05, 8.81, 9.34], [-4.58, 7.93, 10.5], [-1.52, -0.88, 11.65], [-3.05, 8.81, 13.9], [-1.52, -0.89, 16.13], [-4.58, 7.93, 17.27], [-3.07, 8.8, 18.44], [-2.79, 3.23, 33.21], [-2.03, 6.31, 31.98], [-7.37, -3.82, 30.81], [-2.79, 3.23, 29.75], [-2.03, 6.31, 28.54], [-7.37, -3.82, 27.41], [-2.79, 3.23, 26.26], [-2.04, 6.32, 25.15], [-7.39, -3.82, 24.05], [-2.94, 3.25, 22.73], [-2.2, 6.47, 21.72], [-7.26, -3.07, 20.78], [-4.32, 8.51, 33.21], [-0.5, 1.02, 31.98], [-8.89, 1.47, 30.81], [-4.32, 8.52, 29.75], [-0.5, 1.03, 28.54], [-8.9, 1.47, 27.41], [-4.32, 8.52, 26.26], [-0.49, 1.03, 25.09], [-8.87, 1.52, 24.0], [-4.2, 8.92, 22.46], [-8.02, -6.41, 21.53], [-9.19, 1.61, 20.72], [-6.6, -0.74, 33.21], [-5.84, 2.35, 31.98], [-3.55, 0.14, 30.81], [-6.6, -0.73, 29.75], [-5.84, 2.35, 28.54], [-3.55, 0.15, 27.41], [-6.61, -0.73, 26.26], [-5.82, 2.34, 25.1], [-3.52, 0.13, 24.02], [-6.63, -0.96, 22.86], [-5.85, 1.83, 21.51], [-3.14, 0.02, 20.7], [-8.13, 4.55, 33.21], [-4.32, -2.94, 31.98], [-5.08, 5.43, 30.81], [-8.13, 4.55, 29.75], [-4.32, -2.94, 28.54], [-5.08, 5.43, 27.41], [-8.13, 4.55, 26.26], [-4.34, -2.95, 25.12], [-5.14, 5.4, 23.99], [-7.84, 4.43, 20.81], [-4.08, -3.01, 21.59], [-4.76, 4.76, 20.76]], "relaxed_positions_A": [[-6.1, -3.53, 7.11], [-4.58, -4.41, 9.34], [-6.1, -5.29, 10.5], [-6.1, -3.52, 11.65], [-4.58, -4.41, 13.9], [-6.11, -3.52, 16.16], [-6.11, -5.29, 17.32], [-4.6, -4.41, 18.44], [-7.62, -0.88, 7.11], [-6.1, -1.76, 9.34], [-7.63, -2.64, 10.5], [-7.63, -0.88, 11.65], [-6.1, -1.76, 13.9], [-7.63, -0.88, 16.17], [-7.63, -2.64, 17.31], [-6.1, -1.76, 18.46], [-9.15, 1.76, 7.11], [-7.63, 0.88, 9.34], [-9.15, -0.0, 10.5], [-9.15, 1.76, 11.65], [-7.63, 0.88, 13.9], [-9.16, 1.76, 16.16], [-9.16, 0.0, 17.33], [-7.64, 0.88, 18.45], [-4.57, -0.88, 7.11], [-3.05, -1.76, 9.34], [-4.58, -2.64, 10.5], [-4.58, -0.88, 11.65], [-3.05, -1.76, 13.9], [-4.59, -0.88, 16.15], [-4.59, -2.64, 17.32], [-3.07, -1.75, 18.42], [-6.1, 1.76, 7.11], [-4.58, 0.88, 9.34], [-6.1, -0.0, 10.5], [-6.1, 1.76, 11.65], [-4.58, 0.88, 13.9], [-6.11, 1.77, 16.16], [-6.11, -0.0, 17.34], [-4.57, 0.87, 18.42], [-7.62, 4.4, 7.11], [-6.1, 3.52, 9.34], [-7.63, 2.64, 10.5], [-7.63, 4.4, 11.65], [-6.1, 3.52, 13.9], [-7.63, 4.4, 16.16], [-7.64, 2.64, 17.32], [-6.11, 3.53, 18.45], [-3.05, 1.76, 7.11], [-1.52, 0.88, 9.34], [-3.05, -0.0, 10.5], [-3.05, 1.76, 11.65], [-1.53, 0.88, 13.9], [-3.06, 1.78, 16.16], [-3.06, 0.0, 17.27], [-1.54, 0.87, 18.41], [-4.57, 4.4, 7.11], [-3.05, 3.52, 9.34], [-4.58, 2.64, 10.5], [-4.58, 4.4, 11.65], [-3.05, 3.52, 13.9], [-4.58, 4.41, 16.17], [-4.58, 2.65, 17.34], [-3.07, 3.53, 18.51], [-6.1, 7.05, 7.11], [-4.58, 6.17, 9.34], [-6.1, 5.29, 10.5], [-6.1, 7.05, 11.65], [-4.58, 6.17, 13.9], [-6.11, 7.05, 16.16], [-6.11, 5.29, 17.32], [-4.59, 6.18, 18.43], [-7.62, -6.17, 7.11], [-9.15, 3.52, 9.34], [-10.68, 2.64, 10.5], [-7.63, -6.17, 11.65], [-9.16, 3.52, 13.9], [-7.64, -6.17, 16.16], [-3.06, 10.56, 17.31], [-9.17, 3.51, 18.44], [-1.52, 4.4, 7.11], [-7.63, -4.41, 9.34], [-1.52, 2.64, 10.5], [-1.52, 4.4, 11.65], [-7.63, -4.41, 13.9], [-1.54, 4.4, 16.17], [-1.54, 2.65, 17.35], [-7.62, -4.42, 18.43], [-3.05, 7.05, 7.11], [-9.15, -1.76, 9.34], [-3.05, 5.29, 10.5], [-3.05, 7.05, 11.65], [-9.16, -1.76, 13.9], [-3.06, 7.05, 16.17], [-3.05, 5.28, 17.34], [-9.14, -1.77, 18.44], [-1.52, -0.88, 7.11], [-3.05, 8.81, 9.34], [-4.58, 7.93, 10.5], [-1.52, -0.88, 11.65], [-3.05, 8.81, 13.9], [-1.53, -0.88, 16.15], [-4.59, 7.94, 17.33], [-3.06, 8.81, 18.46], [-2.79, 3.22, 33.27], [-2.03, 6.3, 32.04], [-7.36, -3.83, 30.87], [-2.79, 3.22, 29.81], [-2.02, 6.3, 28.59], [-7.37, -3.83, 27.47], [-2.79, 3.22, 26.31], [-2.04, 6.36, 25.23], [-7.37, -3.81, 24.12], [-2.9, 3.28, 22.81], [-2.16, 6.48, 21.78], [-7.29, -3.02, 20.78], [-4.31, 8.5, 33.27], [-0.5, 1.01, 32.04], [-8.89, 1.45, 30.87], [-4.31, 8.51, 29.81], [-0.5, 1.02, 28.59], [-8.89, 1.46, 27.47], [-4.32, 8.51, 26.31], [-0.47, 1.08, 25.25], [-8.88, 1.55, 24.06], [-4.22, 8.91, 22.47], [-7.99, -6.43, 21.61], [-9.17, 1.58, 20.75], [-6.6, -0.75, 33.27], [-5.84, 2.34, 32.04], [-3.55, 0.13, 30.87], [-6.6, -0.74, 29.81], [-5.84, 2.34, 28.59], [-3.55, 0.14, 27.47], [-6.6, -0.74, 26.31], [-5.81, 2.34, 25.22], [-3.49, 0.13, 24.1], [-6.62, -0.94, 22.92], [-5.81, 1.87, 21.62], [-3.13, 0.03, 20.71], [-8.13, 4.54, 33.27], [-4.31, -2.95, 32.04], [-5.08, 5.42, 30.87], [-8.13, 4.54, 29.81], [-4.31, -2.95, 28.59], [-5.08, 5.42, 27.47], [-8.13, 4.54, 26.31], [-4.3, -2.92, 25.23], [-5.15, 5.39, 24.04], [-7.81, 4.43, 20.88], [-4.13, -2.98, 21.64], [-4.66, 4.74, 20.76]], "largest_force_eV_per_A": 0.022}, "notes_on_the_results": {"warnings": ["The joined cell has rearranged, moving an atom of Hg in SrHg by 2.0 Å, and another search could end elsewhere."]}, "run_times": ["structure search with the learned potential PET-MAD and D3 (152 atoms): 208 s on 16 vCPUs (Intel Xeon).", "r²SCAN+rVV10 relaxation of a slab in our DFT code, 5 runs (104 to 152 atoms): 115 to 641 s each on 16 vCPUs (Intel Xeon).", "r²SCAN+rVV10 single point of a slab in our DFT code, 3 runs (152 atoms): 168 to 331 s each on 60 vCPUs (AMD EPYC, Intel Xeon).", "r²SCAN+rVV10 single point of a slab in our DFT code, 2 runs (104 atoms): 150 to 210 s each on 16 vCPUs (Intel Xeon).", "r²SCAN+rVV10 relaxation of a slab in our DFT code, 2 runs (48 atoms): 161 to 243 s each on 16 vCPUs (Intel Xeon).", "r²SCAN+rVV10 single point of a slab in our DFT code, 2 runs (48 atoms): 265 s each on 16 vCPUs (Intel Xeon)."]}